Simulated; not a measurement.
{"material": "amorphous SiO₂/largely crystalline HfO₂ with an oxide layer of 75% Ge and 25% Nb", "family": "dipole layers between amorphous silica and largely crystalline hafnia", "design": {"dopant": "Nb", "codopant": "Ge", "share": 75}, "added_cations_1e14_per_cm2": {"Ge": 5.44, "Nb": 1.81}, "method": "Learned potentials made this structure. NEP89 quenched the two films, and PET-MAD relaxed them, and then, with every mass set to 25 u, melted the middle of the stack at 5000 K, held it at 3200 K for 4.5 ps, cooled it to 1400 K in 9 ps and then to 100 K, and relaxed it. r²SCAN at 500 eV (PAW, Γ point, dipole correction) then relaxed it for up to 12 steps, towards 0.12 eV/Å. Atoms tagged 0 stayed where the potentials put them, and those tagged 2 moved as one body. The undoped stacks' and crystalline oxides' values were calculated beforehand in the DFT code, with the same PAW files. A threshold shift is the vacuum step of a blank, which is the same stack with a layer of HfO₂, less this stack's.", "check_against_measurements": "This method missed its check: for six elements, differences between mean shifts were 0.32 V off, where 0.25 was allowed and predicting no change gives 0.44. That supports a large change's direction, and not its size. The other quantities are unchecked. No measured shift was compared for Ge. No measured shift was compared for Nb.", "limits": "There is no silicon channel, gate metal or fixed charge, and the layer was put at the interface by hand. The potentials have no explicit long-range electrostatics. PET-MAD's energies favour large dipoles more than r²SCAN's do, so it probably exaggerates differences between layers. The slab's free faces can set its gap. The melt's height is fixed by an assumed volume for each oxide, which the added thickness mostly repeats.", "note": "This is one small glass. Its step scatters from glass to glass by 0.6 to 1.2 V, depending on the layer, so only the mean of many is a prediction. A state's shares are as the DFT code divides it among the atoms, and another division would give other shares.", "zero_of_the_shifts": "The blank only adds HfO₂ to HfO₂, which should shift nothing, yet its vacuum step lies 0.26 ± 0.05 V from that of the stack with no layer, for an unknown cause. So the zero of these shifts is unsure by about that much, and those from the blank were mostly more negative than the measured ones. This layer's mean shift is negative from the blank and positive from the stack with no layer, so the calculation doesn't show which way it moves a threshold.", "threshold_shift_of_all_cells_V": {"mean": -0.084, "standard_error": 0.078, "cells": 128, "mean_from_the_stack_with_no_layer": 0.18}, "r2SCAN": {"vacuum_step_hafnia_less_silica_eV": -2.365, "slab_gap_eV": 3.073, "highest_filled_state_shares": {"Si": 0.01, "O": 0.54, "Hf": 0.05, "Nb": 0.01, "Ge": 0.39}, "lowest_empty_state_shares": {"Si": 0.01, "O": 0.34, "Hf": 0.09, "Nb": 0.55, "Ge": 0.01}, "threshold_shift_V": 0.343, "largest_force_left_eV_per_angstrom": 0.082, "dopants": {"Ge": {"effective_coordination_number": 3.62, "oxygen_bond_angstrom": 1.759, "share_of_its_oxygens_on_Si": 0.41, "share_of_its_oxygens_on_Hf": 0.5}, "Nb": {"effective_coordination_number": 4.59, "oxygen_bond_angstrom": 1.943, "share_of_its_oxygens_on_Si": 0.18, "share_of_its_oxygens_on_Hf": 0.73}}, "Si_O_Si_bridges": 41, "oxygens_on_one_Si": 14, "O_O_bonds": 1}, "structure_from_the_learned_potentials": {"cell_angstrom": [10.5, 10.5, 30.0], "elements": "Si O Si O Si O Si Si O O O Si O Si O O O Si O O O O Si O Si O O O O Si O O O O O O Si Si Si Si Si O O O O O Si O O O O O O O O O Si O O O Si Si O O O Si O Si O O Si Si O O Hf Hf O O Hf O Hf O O O O Hf Hf O Hf O Hf O O Hf O O O O O Hf O Hf O O O O Hf O O O O Hf O O Hf O O Hf Hf O O Hf O Hf Hf O Hf O O O Hf O O O Hf O O O O O O Hf Hf O O O Nb O Ge O O O O O O O Ge Nb Ge Ge O Ge O O O O Ge O O", "tags": "0101000011111101111111011001100100101110100001111000001000010100110100101212211221211221122211122111212111112212111122111222121212212212221212221111111111111111111111111", "positions_angstrom": [[3.743, 9.258, 7.584], [6.151, 4.23, 10.244], [0.996, 9.025, 6.743], [3.511, 5.036, 9.796], [5.669, 6.847, 7.75], [3.729, 0.395, 7.798], [1.188, 6.043, 6.423], [9.689, 3.949, 6.192], [6.251, 1.941, 11.549], [8.981, 6.306, 13.978], [8.715, 3.587, 14.914], [8.687, 1.422, 9.637], [1.948, 4.951, 12.007], [0.857, 3.812, 11.547], [6.398, 7.084, 9.175], [5.086, 6.755, 11.691], [4.335, 10.041, 18.749], [6.242, 7.453, 10.751], [0.292, 4.433, 10.14], [8.67, 0.405, 10.912], [6.99, 3.108, 18.471], [1.519, 10.065, 10.581], [3.985, 4.706, 6.545], [1.502, 0.209, 13.089], [4.671, 1.888, 12.019], [5.349, 4.508, 5.619], [6.988, 3.467, 7.452], [8.498, 2.87, 10.375], [4.054, 3.236, 11.392], [10.188, 5.199, 8.858], [9.614, 4.097, 7.819], [10.45, 4.68, 16.979], [8.946, 6.193, 9.142], [3.477, 3.138, 6.783], [9.978, 6.833, 11.727], [4.702, 2.614, 8.865], [3.969, 6.484, 17.366], [8.099, 9.433, 11.213], [4.586, 3.824, 9.991], [4.295, 1.884, 7.48], [7.126, 3.298, 11.175], [2.595, 9.152, 6.435], [4.532, 5.652, 7.795], [8.241, 4.316, 5.486], [0.747, 9.041, 8.353], [1.36, 2.246, 11.35], [9.513, 7.602, 13.107], [8.9, 8.555, 10.096], [8.47, 8.814, 12.678], [8.18, 1.117, 6.448], [0.695, 7.567, 6.076], [9.844, 1.242, 8.458], [0.072, 10.287, 6.254], [0.232, 5.026, 5.606], [1.52, 7.311, 10.318], [2.716, 5.594, 6.02], [6.854, 4.629, 6.301], [5.634, 1.477, 6.668], [7.288, 1.22, 8.859], [5.35, 9.831, 15.311], [9.772, 1.103, 6.806], [0.47, 10.05, 14.162], [5.046, 8.304, 7.248], [3.22, 8.6, 8.977], [7.524, 6.65, 11.32], [8.898, 7.003, 10.528], [6.85, 6.189, 6.811], [1.732, 8.774, 9.623], [0.929, 5.877, 8.034], [10.278, 2.436, 6.008], [1.989, 0.728, 11.631], [7.044, 1.832, 7.363], [0.873, 7.398, 17.327], [3.107, 3.092, 22.501], [4.986, 1.37, 15.417], [1.859, 6.584, 24.087], [5.962, 4.838, 24.511], [5.95, 0.779, 17.138], [3.036, 10.119, 20.2], [0.712, 4.835, 24.514], [1.859, 3.086, 24.087], [6.178, 7.488, 18.307], [8.357, 3.086, 22.501], [0.564, 6.47, 19.652], [6.863, 9.886, 18.836], [9.77, 8.334, 22.983], [7.109, 3.087, 24.088], [7.375, 8.384, 16.312], [3.209, 3.158, 20.301], [0.714, 8.335, 24.508], [4.521, 8.338, 22.983], [5.636, 10.088, 22.698], [4.206, 5.06, 20.844], [8.713, 3.548, 16.957], [1.616, 10.124, 18.399], [0.714, 1.337, 24.51], [8.356, 6.589, 22.501], [9.585, 1.5, 20.888], [3.767, 7.343, 11.563], [5.716, 1.075, 19.116], [3.155, 4.84, 24.459], [5.627, 6.754, 20.077], [0.385, 6.583, 22.698], [4.352, 1.276, 20.809], [4.273, 8.138, 20.899], [4.391, 7.79, 16.563], [8.082, 9.861, 20.371], [5.06, 5.388, 17.961], [0.387, 3.087, 22.697], [3.105, 10.086, 22.499], [9.589, 10.143, 18.974], [9.772, 4.834, 22.984], [3.4, 6.935, 18.84], [7.132, 1.324, 20.517], [0.164, 1.367, 19.122], [7.124, 7.964, 20.683], [8.406, 1.34, 24.459], [1.858, 10.085, 24.084], [0.295, 8.473, 18.931], [1.926, 1.533, 20.141], [2.79, 5.55, 16.726], [9.772, 1.337, 22.983], [5.963, 1.336, 24.513], [7.107, 6.587, 24.086], [8.206, 3.139, 20.373], [3.156, 8.337, 24.458], [2.468, 6.571, 20.532], [3.155, 1.338, 24.452], [9.504, 3.031, 18.848], [8.403, 4.838, 24.456], [4.521, 4.838, 22.984], [9.502, 4.716, 20.937], [8.406, 8.337, 24.459], [8.355, 10.088, 22.502], [8.741, 6.51, 20.428], [5.635, 3.087, 22.699], [3.106, 6.587, 22.501], [5.964, 8.339, 24.51], [4.433, 2.812, 18.72], [0.383, 10.086, 22.697], [7.1, 5.304, 20.174], [4.523, 1.337, 22.982], [7.109, 10.087, 24.088], [5.635, 6.589, 22.696], [5.536, 3.255, 16.031], [6.504, 9.064, 10.98], [5.76, 9.246, 16.996], [4.622, 1.899, 13.599], [7.631, 6.999, 17.357], [9.674, 0.488, 14.256], [0.183, 8.464, 13.813], [7.645, 5.337, 16.935], [3.296, 1.158, 16.318], [0.821, 1.889, 17.297], [10.263, 3.836, 12.723], [1.185, 9.93, 15.621], [8.176, 1.319, 14.832], [1.209, 5.631, 17.809], [5.543, 3.76, 17.651], [2.665, 6.097, 10.907], [3.619, 0.743, 11.509], [1.781, 0.544, 16.789], [1.756, 8.532, 20.408], [7.526, 4.139, 12.493], [2.056, 4.557, 19.44], [8.594, 1.637, 16.548], [8.888, 4.58, 13.502], [8.93, 7.311, 18.509], [9.621, 8.386, 20.846]]}, "structure_after_r2SCAN": {"cell_angstrom": [10.5, 10.5, 30.0], "elements": "Si O Si O Si O Si Si O O O Si O Si O O O Si O O O O Si O Si O O O O Si O O O O O O Si Si Si Si Si O O O O O Si O O O O O O O O O Si O O O Si Si O O O Si O Si O O Si Si O O Hf Hf O O Hf O Hf O O O O Hf Hf O Hf O Hf O O Hf O O O O O Hf O Hf O O O O Hf O O O O Hf O O Hf O O Hf Hf O O Hf O Hf Hf O Hf O O O Hf O O O Hf O O O O O O Hf Hf O O O Nb O Ge O O O O O O O Ge Nb Ge Ge O Ge O O O O Ge O O", "tags": "0101000011111101111111011001100100101110100001111000001000010100110100101212211221211221122211122111212111112212111122111222121212212212221212221111111111111111111111111", "positions_angstrom": [[3.743, 9.258, 7.584], [6.171, 4.164, 10.32], [0.996, 9.025, 6.743], [3.54, 4.971, 9.831], [5.669, 6.847, 7.75], [3.729, 0.395, 7.798], [1.188, 6.043, 6.423], [9.689, 3.949, 6.192], [6.285, 1.878, 11.624], [9.027, 6.276, 14.002], [8.875, 3.618, 15.035], [8.686, 1.406, 9.643], [1.951, 4.921, 12.0], [0.86, 3.783, 11.543], [6.398, 7.084, 9.175], [5.093, 6.713, 11.682], [4.627, 10.025, 18.979], [6.256, 7.423, 10.757], [0.29, 4.412, 10.137], [8.677, 0.379, 10.909], [7.227, 3.084, 18.642], [1.545, 10.038, 10.614], [3.985, 4.706, 6.545], [1.481, 0.196, 13.14], [4.712, 1.824, 12.119], [5.349, 4.508, 5.619], [6.988, 3.467, 7.452], [8.51, 2.836, 10.418], [4.093, 3.164, 11.467], [10.188, 5.199, 8.858], [9.614, 4.097, 7.819], [10.771, 4.652, 17.189], [8.946, 6.193, 9.142], [3.477, 3.138, 6.783], [9.999, 6.818, 11.747], [4.702, 2.614, 8.865], [4.303, 6.449, 17.578], [8.114, 9.409, 11.234], [4.609, 3.761, 10.053], [4.295, 1.884, 7.48], [7.152, 3.242, 11.252], [2.595, 9.152, 6.435], [4.532, 5.652, 7.795], [8.241, 4.316, 5.486], [0.747, 9.041, 8.353], [1.364, 2.211, 11.36], [9.552, 7.582, 13.139], [8.909, 8.529, 10.118], [8.518, 8.795, 12.698], [8.18, 1.117, 6.448], [0.695, 7.567, 6.076], [9.844, 1.242, 8.458], [0.072, 10.287, 6.254], [0.232, 5.026, 5.606], [1.534, 7.288, 10.307], [2.716, 5.594, 6.02], [6.854, 4.629, 6.301], [5.634, 1.477, 6.668], [7.288, 1.22, 8.859], [5.653, 9.79, 15.474], [9.772, 1.103, 6.806], [0.51, 10.015, 14.252], [5.046, 8.304, 7.248], [3.22, 8.6, 8.977], [7.536, 6.609, 11.326], [8.914, 6.978, 10.546], [6.85, 6.189, 6.811], [1.734, 8.762, 9.626], [0.929, 5.877, 8.034], [10.278, 2.436, 6.008], [1.99, 0.696, 11.68], [7.044, 1.832, 7.363], [1.204, 7.387, 17.553], [3.426, 3.083, 22.726], [5.198, 1.311, 15.527], [2.177, 6.575, 24.312], [6.28, 4.829, 24.736], [6.147, 0.76, 17.319], [3.328, 10.158, 20.394], [1.03, 4.826, 24.739], [2.177, 3.077, 24.312], [6.49, 7.468, 18.525], [8.675, 3.076, 22.726], [0.898, 6.481, 19.871], [7.164, 9.899, 19.059], [10.089, 8.325, 23.208], [7.427, 3.077, 24.313], [7.679, 8.41, 16.532], [3.517, 3.164, 20.517], [1.032, 8.326, 24.733], [4.839, 8.329, 23.208], [5.954, 10.079, 22.923], [4.541, 5.024, 21.077], [9.013, 3.561, 17.09], [1.888, 10.109, 18.533], [1.032, 1.328, 24.735], [8.674, 6.58, 22.726], [9.919, 1.505, 21.104], [3.774, 7.299, 11.568], [6.026, 1.07, 19.314], [3.473, 4.831, 24.684], [5.96, 6.743, 20.299], [0.703, 6.574, 22.923], [4.668, 1.283, 21.03], [4.594, 8.094, 21.132], [4.676, 7.787, 16.798], [8.392, 9.867, 20.586], [5.414, 5.346, 18.089], [0.705, 3.078, 22.922], [3.423, 10.076, 22.725], [9.886, 10.14, 19.201], [10.09, 4.825, 23.209], [3.784, 6.88, 19.077], [7.446, 1.344, 20.722], [0.445, 1.372, 19.307], [7.45, 7.956, 20.902], [8.724, 1.331, 24.684], [2.176, 10.076, 24.31], [0.608, 8.474, 19.133], [2.228, 1.536, 20.31], [3.099, 5.529, 16.968], [10.09, 1.328, 23.208], [6.281, 1.327, 24.738], [7.425, 6.578, 24.311], [8.496, 3.164, 20.571], [3.474, 8.327, 24.683], [2.808, 6.596, 20.751], [3.474, 1.329, 24.678], [9.747, 3.002, 19.029], [8.721, 4.828, 24.681], [4.839, 4.829, 23.209], [9.836, 4.704, 21.159], [8.725, 8.328, 24.684], [8.674, 10.079, 22.727], [9.076, 6.505, 20.648], [5.953, 3.078, 22.924], [3.424, 6.578, 22.726], [6.282, 8.33, 24.735], [4.669, 2.787, 18.906], [0.701, 10.076, 22.922], [7.438, 5.279, 20.397], [4.842, 1.327, 23.207], [7.428, 10.078, 24.313], [5.953, 6.58, 22.921], [5.712, 3.188, 16.181], [6.523, 9.029, 11.019], [6.027, 9.241, 17.178], [4.734, 1.796, 13.711], [7.942, 7.018, 17.566], [9.697, 0.431, 14.378], [0.206, 8.436, 13.893], [7.994, 5.36, 17.143], [3.501, 1.011, 16.415], [1.034, 1.849, 17.435], [10.275, 3.797, 12.73], [1.26, 9.927, 15.707], [8.299, 1.332, 15.024], [1.518, 5.614, 18.032], [5.776, 3.686, 17.802], [2.673, 6.063, 10.895], [3.624, 0.701, 11.636], [1.951, 0.484, 16.884], [2.092, 8.551, 20.591], [7.559, 4.057, 12.596], [2.364, 4.56, 19.676], [8.815, 1.656, 16.708], [8.939, 4.543, 13.56], [9.24, 7.315, 18.73], [9.944, 8.381, 21.072]]}, "run_times": ["melt and quench of 2 cells with the learned potential PET-MAD, 64 runs (169 atoms): 3,325 to 6,371 s each on 4 vCPUs (AMD EPYC, Intel Xeon).", "r²SCAN relaxation, 128 runs (169 atoms): 109 to 1,990 s each on 16 vCPUs (AMD EPYC, Intel Xeon).", "HSE06 single point, 4 runs (169 atoms): 419 to 728 s each on 16 vCPUs (AMD EPYC, Intel Xeon)."]}